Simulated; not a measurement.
{"formula": "Ba5Co5O13Cl", "space_group": "C2/m", "property": "relaxed structure and formation energy", "method": {"name": "r²SCAN+U (U = 2.3 eV on Co)", "program": "dft", "known_error": "On oxides and halides with a U in our tests, it missed measured formation enthalpies by 0.03 eV per atom and volumes by 1% on average. Its competing phases and elements may have used any of our builds. Put on one zero, their energies agreed within 0.13 meV per atom in nine of ten, but about one magnetic run in fifty ended in another state."}, "notes": ["A learned potential took the relaxation's first steps, and DFT finished it. No distortion of lower symmetry was looked for, except any that an order of spins or orbitals brings, so the crystal may be unstable against one.", "The hull is built from a list of measured and predicted phases of these elements, in the same method. Most of those were relaxed by a learned potential and then loosely by DFT, which in a few left the potential's cell as it was.", "The energies of the metals with a U, and of O₂, F₂ and Cl₂, each have a shift that is fitted to measured formation enthalpies.", "A label such as Ba1 counts that element's sites, in the structure's order.", "The formation energy is relative to bcc Ba, Co's fitted energy, Cl₂'s fitted energy and O₂'s fitted energy.", "In our tests on oxides, the gap in r²SCAN with a U missed measured ones by 0.5 eV on average, and was about as often too wide as too narrow.", "r²SCAN+U can choose the wrong magnetic order, or give one to a crystal that really has none.", "With a U, an order of the d orbitals can distort a crystal far more than it really does."], "caution": "Some of these results are doubtful; see the notes after them.", "values": {"formation_energy_eV_per_atom": -2.03, "energy_above_hull_meV_per_atom": 4, "band_gap_eV": 0.31, "gap_is_direct": false, "least_direct_gap_eV": 0.6, "density_g_per_cm3": 5.95, "volume_Å3_per_atom": 14.25, "magnetic_order": "ferrimagnetic", "kind_of_order_is_decided_in_this_method": false, "net_moment_μB_per_formula_unit": 1.0, "dimensions_of_bonding": 3, "is_polar": false, "nearest_neighbours_Å": {"Co–O": 1.75, "Ba–O": 2.63, "Ba–Cl": 2.96}, "neighbours": {"Ba1": "9 O at 2.73 to 3.33 Å and 3 Cl (2 at 3.27 and 1 at 3.32 Å)", "Ba2 and Ba3": "12 O at 2.84 to 3.23 Å [BaO₁₂ anticuboctahedron]", "Ba4 and Ba5": "9 O at 2.63 to 2.97 Å and 1 Cl at 2.96 to 3.01 Å", "Co1 and Co2": "6 O at 1.86 to 1.91 Å [CoO₆ octahedron, angles 83 to 97°]", "Co3 and Co4": "6 O at 1.92 to 1.99 Å [CoO₆ octahedron, angles 80 to 97°]", "Co5": "4 O (1 at 1.81, 2 at 1.84 and 1 at 1.88 Å) [CoO₄ tetrahedron]", "Co6": "4 O (1 at 1.75, 1 at 1.80 and 2 at 1.81 Å) [CoO₄ tetrahedron]", "Cl": "5 Ba at 2.96 to 3.32 Å", "O1, O2, O6 and O7": "2 Co at 1.86 to 1.94 Å (81 to 82° apart) and 4 Ba at 2.63 to 2.88 Å", "O3, O4, O8 and O9": "2 Co at 1.80 to 1.99 Å (161 to 174° apart) and 4 Ba at 2.73 to 3.23 Å", "O5": "2 Co at 1.75 and 1.88 Å (176° apart) and 3 Ba (1 at 3.23 and 2 at 3.33 Å)"}, "shortest_distances_of_other_pairs_Å": {"Co–Co": 2.49, "Ba–Co": 3.32, "Ba–Ba": 3.79}, "lowest_mixture_of_other_formulas": [{"formula": "Ba8Co7O21", "space_group": "Cc", "share_of_atoms": 0.714, "formation_energy_eV_per_atom": -2.042, "structure_is_from": "the Materials Project"}, {"formula": "Co3O4", "space_group": "Fd-3m", "share_of_atoms": 0.111, "formation_energy_eV_per_atom": -1.309, "structure_is_from": "the Materials Project"}, {"formula": "Ba2Co2O5", "space_group": "P2_1", "share_of_atoms": 0.098, "formation_energy_eV_per_atom": -2.057, "structure_is_from": "our own calculations"}, {"formula": "Ba4OCl6", "space_group": "P6_3mc", "share_of_atoms": 0.076, "formation_energy_eV_per_atom": -2.984, "structure_is_from": "the Materials Project"}], "energy_above_that_mixture_meV_per_atom": 4}, "measured": ["Measured at an unlisted temperature, in space group P6_3/mmc: a = 5.698 Å and c = 24.469 Å (Yamaura et al., Journal of Solid State Chemistry 158, 175, 2001; COD 1526996). The relaxed volume is 0.6% smaller. The relaxed crystal is less symmetric than the measured one: its cell's shape differs by strains of up to 0.5%, and its atoms are displaced by up to 0.17 Å.", "Measured on Ba5Co5ClO13 (P63/mmc): volume 14.09 Å³/atom (diffraction).", "Measured on Ba5Co5ClO13 (P63/mmc): volume 14.33 Å³/atom (diffraction)."], "structure": {"cell": {"a": 9.899, "b": 5.669, "c": 24.381, "beta": 90.15}, "sites": [["Ba", "4i", 0.0012, 0, 0.2431], ["Ba", "4i", 0.3323, 0, 0.4605], ["Ba", "4i", 0.3326, 0, 0.0392], ["Ba", "4i", 0.3335, 0, 0.6282], ["Ba", "4i", 0.3334, 0, 0.8731], ["Co", "2a", 0, 0, 0], ["Co", "2c", 0, 0, 0.5], ["Co", "4i", 0.0015, 0, 0.8975], ["Co", "4i", 0.0015, 0, 0.6022], ["Co", "4i", 0.3329, 0, 0.1755], ["Co", "4i", 0.334, 0, 0.3244], ["Cl", "4i", 0.3341, 0, 0.7496], ["O", "4i", 0.1474, 0, 0.5504], ["O", "4i", 0.1476, 0, 0.95], ["O", "4i", 0.1626, 0, 0.1486], ["O", "4i", 0.1696, 0, 0.3555], ["O", "4i", 0.3263, 0, 0.2525], ["O", "8j", 0.071, 0.2189, 0.0491], ["O", "8j", 0.0705, 0.2186, 0.4509], ["O", "8j", 0.0737, 0.2407, 0.8489], ["O", "8j", 0.0773, 0.2438, 0.6496]], "relaxed_in": "r²SCAN+U (U = 2.3 eV on Co)", "before_relaxation": {"source": "a measured one from the Crystallography Open Database", "space_group": "P6_3/mmc", "cell": {"a": 5.698, "c": 24.469}, "sites": [["Ba", "2b", 0, 0, 0.25], ["Ba", "4f", "1/3", "2/3", 0.129], ["Ba", "4f", "1/3", "2/3", 0.54], ["Co", "2a", 0, 0, 0], ["Co", "4e", 0, 0, 0.1029], ["Co", "4f", "1/3", "2/3", 0.6767], ["Cl", "2c", "1/3", "2/3", 0.25], ["O", "2d", "1/3", "2/3", 0.75], ["O", "12k", 0.146, 0.292, 0.0508], ["O", "12k", 0.161, 0.322, 0.6496]]}}, "notes_on_the_results": {"notes": ["One structure of this formula that might lie lower, Ba₅Co₅O₁₃Cl (from the Materials Project, space group P6_3/mmc, with 48 atoms in its primitive cell), went uncalculated, so the energy above the hull may be too low.", "The crystal's relaxation began in space group P6_3/mmc with 48 atoms in the primitive cell, and didn't keep that symmetry.", "Through its 3 Cl and 9 O, Ba1 shares faces with 6 Ba and 2 Co, edges with 6 Ba and 6 Co, and corners with 6 Ba. Through their 12 O, Ba2 and Ba3 each share faces with 7 Ba and 7 Co, and corners with 9 Ba and 3 Co. Through their 1 Cl and 9 O, Ba4 and Ba5 each share faces with 7 Ba and 3 Co, edges with 3 Co, and corners with 7 Ba and 3 Co. Through their 6 O, Co1 and Co2 each share faces with 6 Ba and 2 Co, and corners with 6 Ba. Through their 6 O, Co3 and Co4 each share faces with 7 Ba and 1 Co, and corners with 3 Ba and 3 Co (Co–O–Co 161 to 174°). Through their 4 O, Co5 and Co6 each share a face with 1 Ba, edges with 6 Ba, and corners with 4 Co (Co–O–Co 161 to 176°).", "No other structure of this formula was found to lie lower.", "The magnetic order is undecided, since a search that included doubled cells couldn't be completed, and an order in one may lie lower. Within the cell too, the lowest states are too close to rank with confidence.", "Against the structure on which the magnetic orders were first compared, the lowest one's relaxation shifts atoms by up to 0.17 Å.", "Occupations of the d shells' natural orbitals, out of 1 for each spin, with U = 2.3 eV on Co: Co2, majority 1.00 × 2, 0.99, 0.54, 0.53 and minority 1.00, 0.99, 0.47, 0.38, 0.22; Co1, majority 1.00 × 3, 0.54, 0.53 and minority 0.99 × 2, 0.47, 0.38, 0.22; Co4, majority 1.00 × 2, 0.99, 0.37, 0.35 and minority 0.98 × 2, 0.97, 0.30 × 2; Co3, majority 1.00, 0.99 × 2, 0.37, 0.34 and minority 0.99, 0.98 × 2, 0.30, 0.29. Other sites are left out.", "The electrons with a U may settle in several states, and this is the lowest that a search found in this cell. The orbitals with a U have less symmetry than the starting structure, and the atoms were free to follow.", "The band gap runs from the top of the valence bands at the zone-boundary point k = (1, 0, 0) in the majority spin to the bottom of the conduction bands at a point near k = (1, 0.32, −0.5) in the other. The least direct gap within one spin lies at the zone-boundary point k = (1, 0, 0). Here k is in the reciprocal axes of the conventional cell."]}, "run_times": {"relaxation_and_ground_state": ["The learned potential PET-OMat, first guess at the structure, which DFT may not use (48 atoms): 11 s on 4 vCPUs (AMD EPYC).", "r²SCAN+U single point, with its SCF unconverged (48 atoms, 16 k-points, spin-polarised): 7.0 min on 4 vCPUs (AMD EPYC).", "r²SCAN+U single point, with its SCF unconverged, 5 runs (spin-polarised, light settings): from 6.5 min (48 atoms, 40 k-points) to 34 min (96 atoms, 25 k-points) on 16 vCPUs (AMD EPYC), summing to 89 min.", "r²SCAN+U single point, with its SCF unconverged, 2 runs (96 atoms, 80 k-points, spin-polarised): 45 to 58 min each on 32 vCPUs (AMD EPYC).", "r²SCAN+U single point, 16 runs (spin-polarised): from 2.0 min (48 atoms, 40 k-points, light settings) to 17 min (48 atoms, 30 k-points, light settings) on 16 vCPUs (AMD EPYC), summing to 1.7 h.", "r²SCAN+U single point, 2 runs (48 atoms, 16 k-points, spin-polarised): 6.6 to 7.9 min each on 4 vCPUs (AMD EPYC).", "r²SCAN+U single point, 5 runs (spin-polarised, light settings): from 14 min (96 atoms, 18 k-points) to 24 min (96 atoms, 24 k-points) on 32 vCPUs (AMD EPYC), summing to 97 min.", "r²SCAN+U search for the lowest filling of the orbitals, 4 runs (48 atoms, 9 k-points, spin-polarised, light settings): 4.8 to 46 min each on 16 vCPUs (AMD EPYC), summing to 88 min.", "r²SCAN+U single point, 3 runs (48 atoms, 16 k-points, spin-polarised): 76 s to 6.2 min each on 4 vCPUs (AMD EPYC), summing to 10 min.", "r²SCAN+U single point, 31 runs: from 15 s (48 atoms, 30 k-points, light settings) to 3.0 min (48 atoms, 96 k-points, spin-polarised) on 16 vCPUs (AMD EPYC), summing to 37 min.", "r²SCAN+U relaxation, 13 runs (48 atoms): from 48 s (30 k-points, 9 steps) to 15 min (60 k-points, spin-polarised, 18 steps) on 16 vCPUs (AMD EPYC), summing to 82 min.", "r²SCAN+U search for the lowest filling of the orbitals, with its SCF unconverged (48 atoms, 9 k-points, spin-polarised, light settings): 7.1 min on 4 vCPUs (AMD EPYC).", "r²SCAN+U relaxation, with its SCF unconverged, 4 runs (spin-polarised): from 5.0 min (48 atoms, 60 k-points) to 62 min (96 atoms, 30 k-points) on 16 vCPUs (AMD EPYC), summing to 1.8 h.", "r²SCAN+U relaxation, unconverged (48 atoms, 60 k-points, spin-polarised, 30 steps): 3.6 h on 32 vCPUs (AMD EPYC).", "r²SCAN+U relaxation, out of memory (96 atoms, 30 k-points, spin-polarised): 14 s on 32 vCPUs (AMD EPYC).", "r²SCAN+U relaxation (96 atoms, 30 k-points, spin-polarised, 12 steps): 73 min on 32 vCPUs (AMD EPYC).", "r²SCAN+U relaxation, stopped by an error (48 atoms, 60 k-points, spin-polarised, 31 steps): 3.9 h on 32 vCPUs (AMD EPYC).", "r²SCAN+U single point, out of memory (96 atoms, 80 k-points, spin-polarised): 14 s on 32 vCPUs (AMD EPYC).", "r²SCAN+U single point with band energies, 2 runs (48 atoms, 60 k-points, spin-polarised): 60 s (bands at 14 k-points) and 1.7 min (bands at 61 k-points) on 16 vCPUs (AMD EPYC).", "Together these used 523 vCPU-hours."]}}